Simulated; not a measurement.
{"formula": "C10H10N2NiS8", "space_group": "P2_1/c", "property": "Bader charges", "method": {"name": "r²SCAN+rVV10, with Bader's analysis of the density", "program": "our DFT code", "known_error": "In our tests on over 100 crystals, our DFT code's and VASP's mean charges of an element differed by 0.01 e in the median, and by about 0.3 e at most, in perchlorates, where our DFT code's match a calculation with all the electrons."}, "notes": ["Sites are numbered by element in the order of the structure's list, and are given only where an element's atoms differ by 0.05 e or more.", "A Bader charge is not an oxidation state: in a salt it's usually smaller, and in an alloy it also counts how the atoms share the space.", "Our own script averages the atoms' charges, and gives any maximum of the density on a bond between two like atoms of a non-metal or metalloid to those atoms."], "caution": "The crystal's structure or ground state is in some doubt; see the notes after the results.", "structure": {"cell": {"a": 7.271, "b": 21.245, "c": 5.621, "beta": 110.44}, "sites": [["N", "4e", 0.0618, 0.1268, 0.4237], ["H", "4e", 0.2572, 0.1529, 0.2518], ["H", "4e", 0.2647, 0.2359, 0.5728], ["H", "4e", 0.346, 0.0966, 0.4987], ["H", "4e", 0.3544, 0.1802, 0.8203], ["H", "4e", 0.5022, 0.2023, 0.6428], ["Ni", "2a", 0, 0, 0], ["C", "4e", 0.0185, 0.088, 0.5921], ["C", "4e", 0.0974, 0.654, 0.2564], ["C", "4e", 0.1819, 0.5832, 0.9519], ["C", "4e", 0.2639, 0.1405, 0.4428], ["C", "4e", 0.3516, 0.1931, 0.631], ["S", "4e", 0.0971, 0.7019, 0.486], ["S", "4e", 0.1846, 0.0482, 0.8343], ["S", "4e", 0.2654, 0.5376, 0.7656], ["S", "4e", 0.3121, 0.6291, 0.2091]], "relaxed_in": "r²SCAN+rVV10", "starting_structure": "a measured one from the Crystallography Open Database"}, "values": {"mean_charges_e": {"N": -1.28, "H": 0.05, "Ni": 0.58, "C": 0.01, "S": 0.18}, "charges_of_unlike_sites_e": {"H1": 0.07, "H2": 0.04, "H3": 0.05, "H4": 0.01, "H5": 0.05, "C1": 0.24, "C2": -0.02, "C3": -0.45, "C4": 0.32, "C5": -0.03, "S1": 0.2, "S2": 0.06, "S3": 0.11, "S4": 0.33}, "mean_basin_volumes_Å3": {"N": 10.6, "H": 6.5, "Ni": 13.3, "C": 9.2, "S": 26.9}}, "ground_state": {"method": "r²SCAN+rVV10", "program": "our DFT code", "energy_above_hull_meV_per_atom": 190, "magnetic_order": "none"}, "notes_on_the_results": {"notes": ["The remaining notes are on the crystal's structure and ground state.", "In r²SCAN+rVV10, a gap as narrow as this crystal's is often half the real one, or less."]}, "run_times": {"this_property": ["Our DFT code, r²SCAN+rVV10 single point with Bader charges (62 atoms, 60 k-points): 1.8 min on 16 vCPUs (Intel Xeon)."]}}